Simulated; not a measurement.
{"formula": "Ag3SnP7", "space_group": "P2_1/m", "property": "elastic stiffness", "method": {"name": "r²SCAN, from the stresses under strains of about 1% with the atoms relaxed, at 0 K", "program": "dft", "known_error": "In our tests of r²SCAN on semiconductors and insulators without moments, the bulk modulus was typically 6% from the measured one (167 crystals), and the shear modulus 4%, mostly too high (57)."}, "notes": ["The constants are the independent ones, in Voigt's notation, with x along a and y in the plane of a and b.", "The first three moduli are a polycrystal's, as Hill's means of Reuss's and Voigt's bounds, and they give the sound speeds and the Debye temperature. The hydrostatic bulk modulus is a single crystal's, in the limit of zero pressure. The minimum conductivity is Cahill's estimate of what vibrations alone would carry in the same solid fully disordered, at high temperature, and isn't the crystal's.", "An elastically stable crystal can still have unstable vibrations.", "The values leave out spin–orbit coupling."], "structure": {"cell": {"a": 6.387, "b": 11.139, "c": 6.539, "beta": 108.28}, "sites": [["Ag", "2e", 0.0745, 0.25, 0.3252], ["Ag", "4f", 0.3084, 0.6033, 0.684], ["Sn", "2e", 0.6922, 0.25, 0.9569], ["P", "2e", 0.2695, 0.25, 0.7257], ["P", "4f", 0.1664, 0.081, 0.8412], ["P", "4f", 0.1958, 0.5901, 0.2833], ["P", "4f", 0.2788, 0.0888, 0.195]], "relaxed_in": "r²SCAN", "starting_structure": "a measured one from the Crystallography Open Database"}, "values": {"bulk_modulus_GPa": 72.7, "shear_modulus_GPa": 37.7, "young_modulus_GPa": 96.5, "poisson_ratio": 0.28, "elastically_stable": true, "elastic_constants_GPa": {"C11": 134, "C12": 45.8, "C13": 40.4, "C22": 128, "C23": 32.5, "C33": 157, "C44": 30.8, "C55": 28.1, "C66": 45.7, "C15": 13.1, "C25": -10.8, "C35": 2.9, "C46": -11.5}, "density_g_per_cm3": 4.95, "hydrostatic_bulk_modulus_GPa": 72.5, "bulk_modulus_bounds_GPa": [72.5, 72.9], "shear_modulus_bounds_GPa": [34.5, 40.9], "universal_anisotropy_index": 0.93, "bulk_over_shear_modulus": 1.93, "young_moduli_along_x_y_z_GPa": [102, 101, 142], "linear_compressibilities_along_x_y_z_per_TPa": [4.54, 5.1, 4.14], "longitudinal_sound_speed_km_per_s": 4.98, "transverse_sound_speed_km_per_s": 2.76, "mean_sound_speed_km_per_s": 3.07, "debye_temperature_K": 337, "minimum_lattice_thermal_conductivity_W_per_m_K": 0.79}, "ground_state": {"method": "r²SCAN", "program": "dft", "energy_above_hull_meV_per_atom": 0, "magnetic_order": "none"}, "notes_on_the_results": {"notes": ["The remaining notes are on the crystal's structure and ground state.", "At its size, the gap in r²SCAN is typically 20 to 40% too narrow, by our tests, and can be under half the real one."]}, "run_times": {"this_property": ["r²SCAN relaxation in a fixed cell for the elastic constants, 9 runs (22 atoms, 126 k-points): from 46 s (4 steps) to 84 s (6 steps) on 16 vCPUs (AMD EPYC), summing to 9.8 min.", "r²SCAN single point for the elastic constants (22 atoms, 126 k-points): 15 s on 16 vCPUs (AMD EPYC).", "Together these used 2.7 vCPU-hours."]}}